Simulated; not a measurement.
{"formula": "NaAlNb(PO4)3", "space_group": "R3c", "property": "relaxed structure and formation energy", "method": {"name": "r²SCAN", "program": "dft", "known_error": "On oxides and halides in our tests, it missed measured formation enthalpies by 0.07 eV per atom and volumes by 1% on average. Its competing phases and elements may have used any of our builds. Put on one zero, their energies agreed within 0.13 meV per atom in nine of ten, but about one magnetic run in fifty ended in another state."}, "notes": ["A learned potential took the relaxation's first steps, and DFT finished it. No distortion of lower symmetry was looked for, except any that an order of spins or orbitals brings, so the crystal may be unstable against one.", "The hull is built from a list of measured and predicted phases of these elements, in the same method. Most of those were relaxed by a learned potential and then loosely by DFT, which in a few left the potential's cell as it was.", "In our tests the cohesive energies of 22 transition metals missed by 0.4 eV per atom on average, and a compound carries its elements' errors in proportion.", "A label such as O1 counts that element's sites, in the structure's order.", "Our list of phases has no other structure of this formula, so none was compared.", "The relaxed crystal is itself among the listed phases, one from the Materials Project.", "In a wide-gap oxide of Ti, V, Nb, Ta, Mo or W, the gap in r²SCAN is typically 0 to 15% below the measured edge of absorption, by our tests."], "values": {"formation_energy_eV_per_atom": -2.691, "energy_above_hull_meV_per_atom": 0, "cohesive_energy_eV_per_atom": 5.77, "band_gap_eV": 3.21, "gap_is_direct": true, "least_direct_gap_eV": 3.21, "density_g_per_cm3": 3.12, "volume_Å3_per_atom": 12.64, "magnetic_order": "none", "dimensions_of_bonding": 3, "is_polar": true, "nearest_neighbours_Å": {"P–O": 1.5, "Al–O": 1.88, "Nb–O": 1.94, "Na–O": 2.35}, "neighbours": {"Na": "6 O (3 at 2.35 and 3 at 2.57 Å)", "Al": "6 O (3 at 1.88 and 3 at 1.91 Å) [AlO₆ octahedron, angles 84 to 93°]", "Nb": "6 O (3 at 1.94 and 3 at 1.98 Å) [NbO₆ octahedron]", "P": "4 O (2 at 1.50, 1 at 1.55 and 1 at 1.57 Å)", "O1": "1 P at 1.57 Å, 1 Nb at 1.98 Å (P–O–Nb 146°) and 1 Na at 2.57 Å", "O2": "1 P at 1.50 Å and 1 Al at 1.88 Å (P–O–Al 156°)", "O3": "1 P at 1.55 Å and 1 Nb at 1.94 Å (P–O–Nb 155°)", "O4": "1 P at 1.50 Å, 1 Al at 1.91 Å (P–O–Al 147°) and 1 Na at 2.35 Å"}, "shortest_distances_of_other_pairs_Å": {"Na–Al": 3.05, "Na–Nb": 3.2}, "lowest_mixture_of_other_formulas": [{"formula": "NaAlP2O7", "space_group": "P2_1/c", "share_of_atoms": 0.611, "formation_energy_eV_per_atom": -2.685, "structure_is_from": "the Materials Project"}, {"formula": "NbO(PO4)", "space_group": "P2_1/c", "share_of_atoms": 0.389, "formation_energy_eV_per_atom": -2.694, "structure_is_from": "the Materials Project"}], "energy_above_that_mixture_meV_per_atom": -2}, "structure": {"cell": {"a": 8.508, "c": 21.783}, "sites": [["Na", "6a", 0, 0, -0.0015], ["Al", "6a", 0, 0, 0.1385], ["Nb", "6a", 0, 0, 0.3514], ["P", "18b", 0.0154, 0.2933, 0.2414], ["O", "18b", 0.0213, 0.1962, 0.9054], ["O", "18b", 0.0292, 0.1982, 0.1853], ["O", "18b", 0.1553, 0.4722, 0.967], ["O", "18b", 0.1795, 0.4788, 0.2491]], "relaxed_in": "r²SCAN", "before_relaxation": {"source": "a calculated one from the Materials Project", "space_group": "R3c", "cell": {"a": 8.584, "c": 22.287}, "sites": [["Na", "6a", 0, 0, 0], ["Al", "6a", 0, 0, 0.1398], ["Nb", "6a", 0, 0, 0.3504], ["P", "18b", 0.0146, 0.2922, 0.2414], ["O", "18b", 0.0238, 0.1975, 0.9037], ["O", "18b", 0.0352, 0.2012, 0.1861], ["O", "18b", 0.159, 0.4688, 0.9657], ["O", "18b", 0.1771, 0.4784, 0.2509]]}}, "notes_on_the_results": {"notes": ["Through its 6 O, Na shares faces with 1 Al and 1 Nb, and corners with 6 P. Through its 6 O, Al shares a face with 1 Na, and corners with 6 P. Through its 6 O, Nb shares a face with 1 Na, and corners with 6 P. Through its 4 O, P shares corners with 2 Na, 2 Al and 2 Nb.", "The formation energy is relative to bcc Na, fcc Al, bcc Nb, black P (measured enthalpies usually start from red P or else from white P, which lies higher) and O₂ molecules.", "No moments survive from a start with parallel spins.", "The band gap is direct, at Γ."]}, "run_times": {"relaxation_and_ground_state": ["The learned potential PET-MAD, first guess at the structure, which DFT may not use (36 atoms): 20 s on 4 vCPUs (Intel Xeon).", "r²SCAN single point (36 atoms, 3×3×3 k-mesh, spin-polarised): 50 s on 4 vCPUs (Intel Xeon).", "r²SCAN single point (36 atoms, 108 k-points): 10 s on 16 vCPUs (AMD EPYC).", "r²SCAN relaxation (36 atoms, 3×3×3 k-mesh, 6 steps): 16 s on 16 vCPUs (Intel Xeon).", "r²SCAN single point with band energies (36 atoms, 3×3×3 k-mesh, bands at 35 k-points): 23 s on 16 vCPUs (Intel Xeon).", "r²SCAN single point with band energies (36 atoms, 3×3×3 k-mesh, bands at 3 k-points): 25 s on 4 vCPUs (Intel Xeon).", "Together these used 19 vCPU-minutes."]}}